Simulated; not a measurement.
{"formula": "BaSr14Ca", "space_group": "P4/mmm", "property": "electric field gradients and quadrupole couplings", "method": {"name": "r²SCAN", "program": "dft", "known_error": "In our tests on 74 crystals, 83 quadrupole couplings of various elements lay typically 10% from the measured ones, and within 25% four times in five, though small ones can be far off."}, "caution": "Some of these results are doubtful; see the notes after them.", "values": {"sites": null}, "structure": {"cell": {"a": 9.572, "c": 9.687}, "sites": [["Ba", "1a", 0, 0, 0], ["Sr", "1b", 0, 0, 0.5], ["Sr", "1d", 0.5, 0.5, 0.5], ["Sr", "2e", 0, 0.5, 0.5], ["Sr", "2f", 0, 0.5, 0], ["Sr", "8r", 0.2557, 0.2557, 0.2479], ["Ca", "1c", 0.5, 0.5, 0]], "relaxed_in": "r²SCAN", "starting_structure": "a calculated one from the Alexandria database"}, "ground_state": {"method": "r²SCAN", "program": "dft", "energy_above_hull_meV_per_atom": 28, "magnetic_order": "none"}, "notes_on_the_results": {"notes": ["The gradients are for atoms at rest. Vzz is the tensor's principal value of largest size, in 10²¹ V/m², and η its asymmetry. C_Q is the size of eQVzz/h, for ¹³⁷Ba, which has spin 3/2 and Q = +236 mb (Stone, IAEA, INDC(NDS)-0833, 2021). A site's number counts its element's sites in the structure's order. None is given as a value, since a gradient at Ba didn't settle.", "The gradient at Ba didn't settle, since its Vzz of about +0.18 changes by 0.09 on a coarser mesh of k-points.", "Vzz at other sites: Sr1 −0.91, Sr2 +0.26, Sr3 +1.01 (with η = 0.89, so of unsure sign), Sr4 −0.92, Sr5 −1.11 (with η = 0.88, so of unsure sign), Ca −0.40. Vzz at Sr2 is unsure, since it changes much with the k-points.", "At another element's site that isn't called unsure, a coarser mesh of k-points may change the gradient by up to a quarter, or by 0.04 × 10²¹ V/m² where it is small.", "The remaining notes are on the crystal's structure and ground state.", "The crystal's relaxation moved far from the starting structure.", "Another structure of this formula, one from Alexandria in space group P4/mmm too, with much the same sites but 2% larger in volume, lies 6 meV per atom below the crystal."]}, "run_times": {"this_property": ["r²SCAN single point with electric field gradients (16 atoms, 250 k-points): 15 s on 16 vCPUs (AMD EPYC).", "r²SCAN single point with electric field gradients (16 atoms, 96 k-points): 28 s on 4 vCPUs (AMD EPYC).", "Together these used 5.9 vCPU-minutes."]}}